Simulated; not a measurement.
{"material": "LaAl₀.₂₅Sc₀.₇₅O₃/K₀.₅Ag₀.₅NbO₃ on LaAl₀.₂₅Sc₀.₇₅O₃(001)", "family": "junctions of perovskite oxides", "design": {"substrate": "LaAl0.25Sc0.75O3", "face": "001", "first": "LaAl0.25Sc0.75O3", "second": "K0.5Ag0.5NbO3"}, "junction": "LaAl₀.₂₅Sc₀.₇₅O₃/K₀.₅Ag₀.₅NbO₃ on LaAl₀.₂₅Sc₀.₇₅O₃(001)", "structure": "perovskite", "substrate": "LaAl₀.₂₅Sc₀.₇₅O₃", "face": "(001)", "method": {"program": "dft", "version": "0.2.0 for most permittivities and relaxations of superlattices", "settings": "PAW at 520 eV. Each layer is relaxed in r²SCAN as a strained bulk crystal. Its band edges are those of a dielectric-dependent hybrid, which is PBE0 with its share of exact exchange set once to the inverse of the layer's electronic permittivity in r²SCAN. r²SCAN adds the shifts from a finer k-mesh and from spin–orbit coupling. The potentials at the atoms of an r²SCAN superlattice line up the two layers, whose middles are held while the interfaces relax, and the barriers are the mean of its two interfaces'."}, "check_against_measurements": {"summary": "The barrier for holes was compared with five measured junctions (Schafranek et al., 2011; Treske et al., 2015; Baniecki et al., 2017; Kim et al., 2019; Hoffmann et al., 2026), which are too few for a verdict. Two of the five are photoemission values that their authors think 0.3 and 0.4 eV too small, and two more junctions were left out since laboratories disagree. Its mean error was 0.58 eV in a value, more than the measured values' mean size of 0.34 eV, and 0.43 eV in a change between two junctions, which beats predicting no change (0.73 eV) only through one of the five. Two barriers calculated as 1.1 eV were measured as 0.16 and 0.30 eV, and one calculated as −0.54 eV as 0.15 eV. HSE06, which hadn't been chosen beforehand, did better on the same five, with 0.37 eV in a value and 0.16 eV in a change. The barrier for electrons did worse than predicting no change, with a mean error of 1.2 eV on six junctions, whose values were derived from valence offsets and gaps, or from tunnelling fits that their authors call underestimates (Kim et al., 2017 and 2019; Cho et al., 2021). Alloys and the gaps are unchecked.", "properties": {"barrier for holes": {"bar": "missed, with too few cases, an error in a change of 0.43 eV, against a bar of 0.35 and 0.73 for predicting no change, and an error in a value of 0.58 eV, against a bar of 0.17", "least_change_taken_as_resolved": "0.75 eV"}}, "failed": {"barrier for electrons": "an error in a change of 0.83 eV, against a bar of 0.13 and 0.27 for predicting no change"}}, "warnings": "An alloy is one small ordered cell, the interfaces are undoped, and the atoms don't vibrate. Whether a layer could be grown, or would relax its strain, separate or take another structure, is untested. Each bulk layer keeps a centre of inversion, so a ferroelectric is calculated unpolarised. The superlattice's free planes can polarise. In five junctions with a titanate, barring their moves in the plane changed the r²SCAN line-up by up to 0.05 eV. Relaxed in the DFT code's r²SCAN, eleven alloys' lattice constants lay from 0.1% below to 0.8% above the interpolated ones, so an alloy's strains can be out by that much. Two B cations in equal amounts are in rock-salt order, whose gap may be far from a random alloy's. The layers share an AO plane at one interface and a BO₂ plane at the other, and the barriers are the mean of the two. Those planes leave no charge even where the cations' valences differ, so any electron gas is left out.", "definitions": "The barrier for electrons is the second layer's conduction edge less the first's, and that for holes is the first's valence edge less the second's. Of the four methods, the last is the result, and the only one that the check against measurements speaks of. The substrate only sets the lattice in the plane. Strain is positive under tension, against a lattice that in an alloy is interpolated linearly between calculated ones.", "barriers_from_the_first_layer_into_the_second_eV": {"r²SCAN": {"electrons": -2.634, "holes": -0.055}, "HSE06": {"electrons": -3.053, "holes": -0.069}, "dielectric-dependent hybrid": {"electrons": -3.15, "holes": -0.394}, "that hybrid with spin–orbit coupling": {"electrons": -3.174, "holes": -0.399}}, "calculated_alignment": "straddling (type I)", "layers": [{"material": "LaAl₀.₂₅Sc₀.₇₅O₃", "is_an_ordered_model_of_an_alloy": true, "strains_along_the_cell_vectors_in_the_plane_percent": [0.0, 0.0], "principal_strains_in_the_plane_percent": [0.0, 0.0], "strain_along_the_growth_percent": 0.23, "mean_bonds_A": {"Al–O": 1.954, "Sc–O": 2.088}, "mean_B_O_B_angles_degrees": {"in the plane": 152.9, "across the plane": 152.3}, "electronic_permittivity_r2scan": 4.59, "share_of_exact_exchange": 0.218, "orbitals_of_the_edges_r2scan": {"valence": {"O 2p": 0.973, "La 5p": 0.009, "La 5d": 0.009}, "conduction": {"O 2p": 0.034, "Sc 3d": 0.549, "La 5d": 0.137, "La 4f": 0.278}}, "gap_eV": {"r²SCAN": 4.541, "HSE06": 5.86, "dielectric-dependent hybrid": 6.285, "that hybrid with spin–orbit coupling": 6.285}, "structure_before_relaxing_A": {"symbols": ["O", "O", "O", "O", "O", "O", "O", "O", "O", "O", "O", "O", "Al", "Sc", "Sc", "Sc", "La", "La", "La", "La"], "cell": [[5.64, 0.0, 0.0], [0.0, 5.64, 0.0], [0.0, 0.0, 7.977]], "positions": [[1.269, 1.551, -0.199404], [4.089, 1.269, 0.199404], [1.551, 4.371, -0.199404], [4.371, 4.089, 0.199404], [0.28203, 0.0, 1.99425], [2.53797, 2.82, 1.99425], [1.269, 1.551, 4.187904], [4.089, 1.269, 3.789096], [1.551, 4.371, 4.187904], [4.371, 4.089, 3.789096], [-0.28203, 0.0, 5.98275], [3.10203, 2.82, 5.98275], [0.0, 0.0, 0.0], [2.82, 2.82, 0.0], [0.0, 0.0, 3.9885], [2.82, 2.82, 3.9885], [2.82, 0.0, 1.99425], [0.0, 2.82, 1.99425], [2.82, 0.0, 5.98275], [0.0, 2.82, 5.98275]]}, "structure_after_relaxing_A": {"symbols": ["O", "O", "O", "O", "O", "O", "O", "O", "O", "O", "O", "O", "Al", "Sc", "Sc", "Sc", "La", "La", "La", "La"], "cell": [[5.64, 0.0, 0.0], [0.0, 5.64, 0.0], [0.018824, 0.005232, 7.995692]], "positions": [[1.213086, 1.517707, 7.656322], [4.145431, 1.196896, 0.34441], [1.513392, 4.448336, 7.651282], [4.445738, 4.127525, 0.33937], [0.472968, 0.108591, 1.899562], [2.336856, 2.951239, 1.987768], [1.129073, 1.701885, 4.362099], [3.953191, 1.118652, 3.612327], [1.705633, 4.526579, 4.383365], [4.529751, 3.943347, 3.633592], [5.185856, -0.103359, 6.096129], [3.321968, 2.693993, 6.007923], [0.0, 0.0, -0.0], [2.82, 2.82, -0.0], [0.009412, 0.002616, 3.997846], [2.829412, 2.822616, 3.997846], [2.864628, -0.172461, 1.95021], [-0.032105, 2.62513, 1.949117], [2.794196, 0.177693, 6.045481], [0.050929, 3.020101, 6.046574]]}}, {"material": "K₀.₅Ag₀.₅NbO₃", "is_an_ordered_model_of_an_alloy": true, "strains_along_the_cell_vectors_in_the_plane_percent": [0.66, 0.66], "principal_strains_in_the_plane_percent": [0.66, 0.66], "strain_along_the_growth_percent": 0.3, "mean_bonds_A": {"Nb–O": 1.992}, "mean_B_O_B_angles_degrees": {"in the plane": 179.9, "across the plane": 179.8}, "electronic_permittivity_r2scan": 6.22, "share_of_exact_exchange": 0.161, "orbitals_of_the_edges_r2scan": {"valence": {"O 2p": 0.839, "Ag 4d": 0.16}, "conduction": {"Nb 4d": 1.0}}, "gap_eV": {"r²SCAN": 1.852, "HSE06": 2.738, "dielectric-dependent hybrid": 2.741, "that hybrid with spin–orbit coupling": 2.712}, "structure_before_relaxing_A": {"symbols": ["O", "O", "O", "O", "O", "O", "O", "O", "O", "O", "O", "O", "Nb", "Nb", "Nb", "Nb", "K", "Ag", "K", "Ag"], "cell": [[5.64, 0.0, 0.0], [0.0, 5.64, 0.0], [0.0, 0.0, 7.892769]], "positions": [[1.269, 1.551, -0.197315], [4.089, 1.269, 0.197315], [1.551, 4.371, -0.197315], [4.371, 4.089, 0.197315], [0.282006, 0.0, 1.973192], [2.537994, 2.82, 1.973192], [1.269, 1.551, 4.1437], [4.089, 1.269, 3.749069], [1.551, 4.371, 4.1437], [4.371, 4.089, 3.749069], [-0.282006, 0.0, 5.919577], [3.102006, 2.82, 5.919577], [0.0, 0.0, 0.0], [2.82, 2.82, 0.0], [0.0, 0.0, 3.946384], [2.82, 2.82, 3.946384], [2.82, 0.0, 1.973192], [0.0, 2.82, 1.973192], [2.82, 0.0, 5.919577], [0.0, 2.82, 5.919577]]}, "structure_after_relaxing_A": {"symbols": ["O", "O", "O", "O", "O", "O", "O", "O", "O", "O", "O", "O", "Nb", "Nb", "Nb", "Nb", "K", "Ag", "K", "Ag"], "cell": [[5.64, 0.0, 0.0], [0.0, 5.64, 0.0], [0.0, 0.0, 7.947808]], "positions": [[1.410224, 1.409773, 7.945714], [4.231091, 1.411085, -0.001652], [1.408909, 4.228915, 7.94946], [4.229776, 4.230227, 0.002094], [0.00022, 0.003162, 1.986952], [2.819573, 2.817789, 1.986952], [1.410224, 1.409773, 3.975997], [4.231091, 1.411085, 3.975556], [1.408909, 4.228915, 3.972252], [4.229776, 4.230227, 3.97181], [5.63978, -0.003162, 5.960856], [2.820427, 2.822211, 5.960856], [0.0, -0.0, 0.0], [2.82, 2.82, 0.0], [0.0, -0.0, 3.973904], [2.82, 2.82, 3.973904], [2.820015, 4.8e-05, 1.986952], [0.000298, 2.819507, 1.986952], [2.819985, -4.8e-05, 5.960856], [-0.000298, 2.820493, 5.960856]]}}], "superlattice": {"thicknesses_A": {"K₀.₅Ag₀.₅NbO₃": 21.9, "LaAl₀.₂₅Sc₀.₇₅O₃": 26.0}, "atoms_held": [1, 3, 6, 8, 11, 14, 17, 20, 23, 26, 29, 31, 34, 36, 39, 42, 45, 48, 51, 53, 56, 59, 63, 66, 70, 73, 76, 79, 82, 85, 89, 92, 95, 98, 102, 105, 108, 111, 115, 118], "structure_before_relaxing_A": {"symbols": ["O", "O", "O", "O", "O", "O", "O", "O", "O", "O", "O", "O", "O", "O", "O", "O", "O", "O", "O", "O", "O", "O", "O", "O", "O", "O", "O", "O", "O", "O", "O", "O", "O", "Nb", "Nb", "Nb", "Nb", "Nb", "Nb", "Nb", "Nb", "Nb", "Nb", "Nb", "K", "K", "K", "Ag", "Ag", "Ag", "K", "K", "Ag", "Ag", "Ag", "O", "O", "O", "O", "O", "O", "O", "O", "O", "O", "O", "O", "O", "O", "O", "O", "O", "O", "O", "O", "O", "O", "O", "O", "O", "O", "O", "O", "O", "O", "O", "O", "O", "O", "O", "O", "O", "O", "O", "Al", "Al", "Al", "Sc", "Sc", "Sc", "Sc", "Sc", "Sc", "Sc", "Sc", "Sc", "Sc", "La", "La", "La", "La", "La", "La", "La", "La", "La", "La", "La", "La", "La"], "cell": [[5.64, 0.0, 0.0], [0.0, 5.64, 0.0], [0.061178, 0.017004, 47.842471]], "positions": [[1.471402, 1.426777, 47.840377], [1.410224, 1.409773, 7.945714], [1.410224, 1.409773, 15.893522], [4.231091, 1.411085, 7.946156], [4.231091, 1.411085, 15.893964], [1.408909, 4.228915, 0.001652], [1.408909, 4.228915, 7.94946], [1.408909, 4.228915, 15.897268], [4.229776, 4.230227, 7.949902], [4.229776, 4.230227, 15.89771], [5.64022, 0.003162, 1.986952], [5.64022, 5.643162, 9.93476], [5.64022, 5.643162, 17.882568], [2.819573, 2.817789, 1.986952], [2.819573, 2.817789, 9.93476], [2.819573, 2.817789, 17.882568], [1.410224, 1.409773, 3.975997], [1.410224, 1.409773, 11.923805], [1.410224, 1.409773, 19.871613], [4.231091, 1.411085, 3.975556], [4.231091, 1.411085, 11.923364], [4.231091, 1.411085, 19.871172], [1.408909, 4.228915, 3.972252], [1.408909, 4.228915, 11.92006], [1.408909, 4.228915, 19.867868], [4.229776, 4.230227, 3.97181], [4.229776, 4.230227, 11.919618], [4.229776, 4.230227, 19.867426], [5.63978, 5.636838, 5.960856], [5.63978, 5.636838, 13.908664], [2.820427, 2.822211, 5.960856], [2.820427, 2.822211, 13.908664], [2.820427, 2.822211, 21.856472], [-0.0, 0.0, 0.0], [5.64, 5.64, 7.947808], [5.64, 5.64, 15.895616], [2.82, 2.82, 7.947808], [2.82, 2.82, 15.895616], [5.64, 5.64, 3.973904], [5.64, 5.64, 11.921712], [5.64, 5.64, 19.86952], [2.82, 2.82, 3.973904], [2.82, 2.82, 11.921712], [2.82, 2.82, 19.86952], [2.820015, 5.640048, 1.986952], [2.820015, 5.640048, 9.93476], [2.820015, 5.640048, 17.882568], [5.640298, 2.819507, 1.986952], [5.640298, 2.819507, 9.93476], [5.640298, 2.819507, 17.882568], [2.819985, 5.639952, 5.960856], [2.819985, 5.639952, 13.908664], [5.639702, 2.820493, 5.960856], [5.639702, 2.820493, 13.908664], [5.639702, 2.820493, 21.856472], [1.198968, 1.513783, 23.516025], [1.217792, 1.519015, 31.511717], [1.236616, 1.524247, 39.507409], [4.150137, 1.198204, 24.199805], [4.168961, 1.203436, 32.195497], [4.187785, 1.208668, 40.191189], [4.145431, 1.196896, 0.34441], [1.499274, 4.444412, 23.510985], [1.518098, 4.449644, 31.506677], [1.536922, 4.454876, 39.502369], [4.450444, 4.128833, 24.194765], [4.469268, 4.134065, 32.190457], [4.488092, 4.139297, 40.186149], [4.445738, 4.127525, 0.33937], [0.477674, 0.109899, 25.754957], [0.496498, 0.115131, 33.750649], [0.515322, 0.120363, 41.746341], [2.341562, 2.952547, 25.843163], [2.360386, 2.957779, 33.838855], [2.37921, 2.963011, 41.834547], [1.133779, 1.703193, 28.217494], [1.152603, 1.708425, 36.213186], [1.171427, 1.713657, 44.208878], [3.957897, 1.11996, 27.467722], [3.976721, 1.125192, 35.463414], [3.995545, 1.130424, 43.459106], [1.710339, 4.527887, 28.23876], [1.729163, 4.533119, 36.234452], [1.747987, 4.538351, 44.230144], [4.534457, 3.944655, 27.488987], [4.553281, 3.949887, 35.484679], [4.572105, 3.955119, 43.480371], [5.171738, 5.532717, 21.955832], [5.190562, 5.537949, 29.951524], [5.209386, 5.543181, 37.947216], [5.22821, 5.548413, 45.942908], [3.326674, 2.695301, 29.863318], [3.345498, 2.700533, 37.85901], [3.364322, 2.705765, 45.854702], [5.644706, 5.641308, 23.855395], [5.66353, 5.64654, 31.851087], [5.682354, 5.651772, 39.846779], [2.824706, 2.821308, 23.855395], [2.84353, 2.82654, 31.851087], [2.862354, 2.831772, 39.846779], [2.82, 2.82, 0.0], [5.654118, 5.643924, 27.853241], [5.672942, 5.649156, 35.848933], [5.691766, 5.654388, 43.844625], [2.834118, 2.823924, 27.853241], [2.852942, 2.829156, 35.848933], [2.871766, 2.834388, 43.844625], [2.869334, 5.468847, 25.805605], [2.888158, 5.474079, 33.801297], [2.906982, 5.479311, 41.796989], [5.612601, 2.626438, 25.804512], [5.631425, 2.63167, 33.800204], [5.650249, 2.636902, 41.795896], [2.780078, 0.173769, 21.905184], [2.798902, 0.179001, 29.900876], [2.817726, 0.184233, 37.896568], [2.83655, 0.189465, 45.89226], [0.055635, 3.021409, 29.901969], [0.074459, 3.026641, 37.897661], [0.093283, 3.031873, 45.893353]]}, "structure_after_relaxing_A": {"symbols": ["O", "O", "O", "O", "O", "O", "O", "O", "O", "O", "O", "O", "O", "O", "O", "O", "O", "O", "O", "O", "O", "O", "O", "O", "O", "O", "O", "O", "O", "O", "O", "O", "O", "Nb", "Nb", "Nb", "Nb", "Nb", "Nb", "Nb", "Nb", "Nb", "Nb", "Nb", "K", "K", "K", "Ag", "Ag", "Ag", "K", "K", "Ag", "Ag", "Ag", "O", "O", "O", "O", "O", "O", "O", "O", "O", "O", "O", "O", "O", "O", "O", "O", "O", "O", "O", "O", "O", "O", "O", "O", "O", "O", "O", "O", "O", "O", "O", "O", "O", "O", "O", "O", "O", "O", "O", "Al", "Al", "Al", "Sc", "Sc", "Sc", "Sc", "Sc", "Sc", "Sc", "Sc", "Sc", "Sc", "La", "La", "La", "La", "La", "La", "La", "La", "La", "La", "La", "La", "La"], "cell": [[5.64, 0.0, 0.0], [0.0, 5.64, 0.0], [0.061178, 0.017004, 47.842471]], "positions": [[1.322231, 1.487781, 47.401577], [1.410224, 1.409773, 7.945714], [1.351596, 1.441707, 15.810562], [4.231091, 1.411085, 7.946156], [4.16895, 1.382777, 15.926163], [1.545986, 4.419614, -0.406297], [1.408909, 4.228915, 7.94946], [1.392721, 4.249451, 15.886258], [4.229776, 4.230227, 7.949902], [4.211477, 4.210513, 15.973584], [5.827911, 0.157529, 1.982049], [5.64022, 5.643162, 9.93476], [5.746708, 5.735896, 17.90868], [2.510381, 2.779253, 2.09106], [2.819573, 2.817789, 9.93476], [2.607644, 2.742166, 17.881121], [1.300539, 1.506099, 4.165198], [1.410224, 1.409773, 11.923805], [1.332697, 1.439518, 20.153651], [4.141311, 1.343698, 3.939066], [4.231091, 1.411085, 11.923364], [4.043943, 1.141124, 19.863129], [1.457963, 4.346377, 4.045993], [1.408909, 4.228915, 11.92006], [1.675744, 4.385904, 20.054893], [4.289248, 4.183049, 3.861533], [4.229776, 4.230227, 11.919618], [4.459134, 3.990361, 19.582533], [5.573893, 5.601303, 5.981661], [5.63978, 5.636838, 13.908664], [2.847621, 2.853139, 5.973736], [2.820427, 2.822211, 13.908664], [3.176821, 2.824109, 21.753195], [-0.022487, 0.020145, 0.088057], [5.64, 5.64, 7.947808], [5.767802, 5.651251, 15.91467], [2.82, 2.82, 7.947808], [2.941662, 2.810961, 15.886103], [5.789104, 5.673814, 4.04143], [5.64, 5.64, 11.921712], [5.636303, 5.740149, 19.937229], [2.96747, 2.820119, 3.954904], [2.82, 2.82, 11.921712], [2.913706, 2.933613, 19.843809], [2.872846, 5.608722, 2.02227], [2.820015, 5.640048, 9.93476], [2.850306, 5.637475, 17.847796], [5.722855, 2.849909, 2.012299], [5.640298, 2.819507, 9.93476], [5.758984, 2.840077, 17.864559], [2.858275, 5.647732, 5.990847], [2.819985, 5.639952, 13.908664], [5.70237, 2.850562, 6.005482], [5.639702, 2.820493, 13.908664], [5.65957, 2.907874, 22.123744], [1.272051, 1.453889, 23.514131], [1.217792, 1.519015, 31.511717], [1.238714, 1.521173, 39.494393], [4.153594, 1.182892, 24.054708], [4.168961, 1.203436, 32.195497], [4.189509, 1.211004, 40.175604], [4.100241, 1.15955, 0.001129], [1.576079, 4.508355, 23.633397], [1.518098, 4.449644, 31.506677], [1.532433, 4.449826, 39.50045], [4.423426, 4.196379, 24.188181], [4.469268, 4.134065, 32.190457], [4.481196, 4.142401, 40.173014], [4.551737, 4.008459, 0.222609], [0.445292, 0.153155, 25.753401], [0.496498, 0.115131, 33.750649], [0.50614, 0.121374, 41.709469], [2.372707, 2.909677, 25.808907], [2.360386, 2.957779, 33.838855], [2.382677, 2.943305, 41.812966], [1.145479, 1.707591, 28.219458], [1.152603, 1.708425, 36.213186], [1.170527, 1.702462, 44.180903], [3.953073, 1.11554, 27.479533], [3.976721, 1.125192, 35.463414], [3.98612, 1.114748, 43.470144], [1.728709, 4.542216, 28.195708], [1.729163, 4.533119, 36.234452], [1.767762, 4.554029, 44.12195], [4.557985, 3.935591, 27.4516], [4.553281, 3.949887, 35.484679], [4.581957, 3.935985, 43.438816], [5.347113, 5.456597, 21.83621], [5.193564, 5.534371, 29.943857], [5.209386, 5.543181, 37.947216], [5.262385, 5.476644, 45.838572], [3.32751, 2.709788, 29.855916], [3.345498, 2.700533, 37.85901], [3.32676, 2.782194, 45.836503], [5.689786, 5.619679, 23.871334], [5.66353, 5.64654, 31.851087], [5.678553, 5.65303, 39.825763], [2.816081, 2.842561, 23.810106], [2.84353, 2.82654, 31.851087], [2.863256, 2.828943, 39.833414], [2.836765, 2.846595, 0.066266], [5.653908, 5.656454, 27.840816], [5.672942, 5.649156, 35.848933], [5.704175, 5.637722, 43.766413], [2.846489, 2.827175, 27.834001], [2.852942, 2.829156, 35.848933], [2.868117, 2.83852, 43.823087], [2.867855, 5.484715, 25.796301], [2.888158, 5.474079, 33.801297], [2.903853, 5.474416, 41.774605], [5.62478, 2.65414, 25.725686], [5.631425, 2.63167, 33.800204], [5.657585, 2.640461, 41.761042], [2.804622, 0.146647, 22.035786], [2.796596, 0.184548, 29.884897], [2.817726, 0.184233, 37.896568], [2.851486, 0.200781, 45.799054], [0.059039, 3.022395, 29.887479], [0.074459, 3.026641, 37.897661], [0.060619, 3.003853, 45.855596]]}}, "run_times": ["r²SCAN relaxation of a strained layer in the DFT code, 4 runs (20 atoms): 32 to 97 s each on 16 vCPUs (AMD EPYC, Intel Xeon).", "r²SCAN bands and permittivity of a strained layer in the DFT code, 2 runs (20 atoms): 97 to 208 s each on 16 vCPUs (AMD EPYC, Intel Xeon).", "r²SCAN, HSE06, dielectric-dependent hybrid and spin–orbit levels of a strained layer in the DFT code, 2 runs (20 atoms): 192 to 222 s each on 16 vCPUs (AMD EPYC, Intel Xeon).", "r²SCAN relaxation of the superlattice (120 atoms): 246 s on 16 vCPUs (AMD EPYC)."]}